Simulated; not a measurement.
{"formula": "BaSnBi", "space_group": "Immm", "property": "electric field gradients and quadrupole couplings", "method": {"name": "r²SCAN+rVV10", "program": "dft", "known_error": "In our tests on 74 crystals, 83 quadrupole couplings of various elements lay typically 10% from the measured ones, and within 25% four times in five, though small ones can be far off."}, "notes": ["The gradients are for atoms at rest. Vzz is the tensor's principal value of largest size. A coupling is the size of eQVzz/h, for the isotope's tabulated quadrupole moment Q (Stone, IAEA, INDC(NDS)-0833, 2021, and for Bi arXiv:2503.19488). The gradients are calculated with harder PAW data than usual, which can change the gradients at elements other than Bi by about a tenth.", "Spin–orbit coupling is left out, which can move the gradients at and beside Sn and Bi. In our tests it moved some heavy elements' by next to nothing, and Bi's in Bi₂Se₃ by over half."], "caution": "Some of these results are doubtful; see the notes after them.", "values": {"sites": {"Ba": {"Vzz_1e21_V_per_m2": 1.04, "asymmetry": 0.05, "isotope": "137Ba", "quadrupole_coupling_size_MHz": 5.93, "highest_NQR_line_MHz": 2.97}, "Sn": {"Vzz_1e21_V_per_m2": -10.3, "asymmetry": 0.84}, "Bi": {"Vzz_1e21_V_per_m2": -64.2, "asymmetry": 0.05, "Vzz_axis": "along c", "isotope": "209Bi", "quadrupole_coupling_size_MHz": 655, "highest_NQR_line_MHz": 109}}}, "structure": {"cell": {"a": 5.26, "b": 9.016, "c": 9.546}, "sites": [["Ba", "4i", 0, 0, 0.2461], ["Sn", "4g", 0, 0.3415, 0], ["Bi", "4h", 0, 0.3249, 0.5]], "relaxed_in": "r²SCAN+rVV10", "starting_structure": "a calculated one from the Alexandria database"}, "ground_state": {"method": "r²SCAN+rVV10", "program": "dft", "energy_above_hull_meV_per_atom": 83, "magnetic_order": "none"}, "notes_on_the_results": {"notes": ["By Löwdin's projections, Bi's p orbital along the axis of Vzz holds 1.34 electrons, and the two across it 1.00 each on average. These counts move charge from anions to cations, so they compare only between sites with like neighbours, and to about 0.03 electron. In our tests such counts followed large changes of a gradient, but not always those of about 10%.", "At Ba and Sn, a coarser mesh of k-points may change the gradient by up to a quarter, or by 0.04 × 10²¹ V/m² where it is small.", "Where the asymmetry is near 1, Vzz's sign and axis say little."]}, "run_times": {"this_property": ["r²SCAN+rVV10 single point with electric field gradients, 2 runs (6 atoms, 800 eV cutoff): 33 s (864 k-points) and 39 s (2,048 k-points) on 16 vCPUs.", "r²SCAN+rVV10 single point (6 atoms, 500 k-points): 50 s on 4 vCPUs (Intel Xeon).", "Together these used 23 vCPU-minutes."]}}